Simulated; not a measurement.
{"fragment": "CH2NH2", "formula": "CH4N", "face": "CsCl-type RuSi(110)", "about": "Part of a network of reactions for the thermal atomic layer deposition of RuSi on itself. The slab was cut from the crystal at rev-vdW-DF2's lattice (a = 2.931 Å), and is 6.3 Å thick, with its lowest 50% of atoms held and Ru and Si outermost. In rev-vdW-DF2 it had the lowest surface energy of 8 endings of 5 low-index faces that aren't polar, each in its smallest cell, at chemical potentials midway between those of the film's equilibria with its two neighbouring solids. In rev-vdW-DF2's tests of this slab with Cl, CO and an adatom, a finer k-mesh than the energies' moved an energy of adsorption by up to 0.03 eV (1.5%), a wider cell (where the site was the same) by 0.02 eV (1.1%), and more held layers by 0.04 eV (2.2%), where the percentages are of those energies' mean size. The film is taken to be this form of the crystal, though it may grow in another, or be amorphous.", "method": "Plane-wave PAW DFT. rev-vdW-DF2 made the structures and vibrations, from starts that learned potentials proposed, and r²SCAN+rVV10, optB88-vdW and RPBE are single points on those structures. optB88-vdW is close kin to rev-vdW-DF2, so their agreement shows little, and RPBE has no dispersion, so it binds large fragments too weakly. A star marks what is adsorbed. Each fragment is alone in its cell on a clean face, where a film that grows is crowded and rough. Energies are electronic, with no zero-point energy unless they say so. The slab is Ru32Si32, with its lowest 32 atoms held, in a cell of 0.97 nm² by 22.5 Å, with a dipole correction. Its k-mesh is 2×2 shifted for structures and 3×3 for energies, which are extrapolated from a Gaussian smearing of 0.2 eV. Each energy had a search for lower electronic states. rev-vdW-DF2's also tested for a magnet, and the other methods have spin only where it found one. Free molecules and solids were relaxed in rev-vdW-DF2 too, in cells and meshes of their own, and each method has one cutoff for them and the slab. Atoms count as bonded within 1.22 times the sum of their covalent radii plus 0.1 Å, and hollows of different stacking aren't told apart. Wavenumbers are with the slab held still, so by the reduced mass the stretch of a bond to one of its atoms is too low, by up to about half where that atom is much the lighter.", "search": "The learned potential PET-MAD relaxed 40 starts, which were made by docking it at random sites. It then tried 16 changes to the lowest. Another learned potential relaxed 96 more starts. DFT relaxed 5 of the proposed structures.", "known_errors": ["Against 9 binding energies of H, O and small molecules on Ru, Rh and Ir, derived from measurements, the mean absolute error was 0.33 eV (29% of the mean size) in rev-vdW-DF2, 0.49 (43%) in r²SCAN+rVV10, 0.33 (29%) in optB88-vdW and 0.29 (25%) in RPBE. In rev-vdW-DF2, all of them were too strong. RPBE's error is mostly that of NH₃ and two alkanes, which it binds too weakly or not at all. In rev-vdW-DF2, 7 differences between them of over 0.2 eV (0.61 on average) were 25% off, and 100% had the right sign. So rev-vdW-DF2 missed our pass mark (0.2 eV and 25%, with differences under 50% off and 85% right in sign). Trends between faces are barely tested. No measured case had a halogen, a precursor or a large ligand, or was on Mo or a compound.", "A random 75 early fragments were searched again, about three times as hard and from another seed. In rev-vdW-DF2 that found a state over 0.1 eV lower (3% of a mean formation energy) in 6 of them, by at most 0.8 eV. The larger ones among them had had about 50 to 65 starts on PET-MAD, where later ones have 112."], "formation_energy_eV": {"reaction": "CH4(g) + NH3(g) → CH2NH2* + 1.5 H2(g)", "rev-vdW-DF2": 0.63, "r²SCAN+rVV10": 0.74, "optB88-vdW": 0.67, "RPBE": 1.52, "range": "0.89 eV, 100% of their mean size (0.11 eV without RPBE)", "signs": "agree"}, "in_rev-vdW-DF2": {"bonded": "C to 1 Ru; N to 1 Ru", "bonds_to_the_slab_Å": {"C1–Ru(s)": [2.18], "N4–Ru(s)": [2.2]}, "own_bonds_Å": {"C1–H2": 1.1, "C1–H3": 1.1, "C1–N4": 1.5, "N4–H5": 1.02, "N4–H6": 1.02}, "bader_charge_e": -0.1, "bader_charges_e": {"C1": 0.1, "H2": 0.01, "H3": 0.01, "N4": -0.97, "H5": 0.38, "H6": 0.38}, "work_function_eV": {"clean": 5.14, "with_it": 4.26}, "d_band_centre_of_the_bonded_atoms_when_clean_eV": -1.33, "largest_move_of_a_slab_atom_Å": 0.15, "wavenumbers_cm-1": "117 120 198 374 495 567 627 867 1012 1020 1101 1266 1411 1561 2970 3037 3351 3432", "poses_and_their_eV_above_it_on_the_structures_mesh": [["C to 1 Ru; N to 1 Ru", 0.0], ["C to 1 Si; N to 1 Ru", 0.29], ["C to 1 Ru; N to 1 Si", 0.31]], "structure_Å": "C1 0.00 0.00 2.05; H2 -0.54 0.81 2.56; H3 0.94 -0.20 2.57; N4 -0.85 -1.24 2.06; H5 -1.74 -1.08 2.55; H6 -0.37 -2.02 2.52; Ru(s) 0.40 0.56 -0.02; Ru(s) -1.24 -1.76 -0.04"}, "run_times": ["a search for a fragment's poses with the learned potential PET-MAD (70 atoms): 102 s on 16 vCPUs (AMD EPYC).", "relaxations with a learned potential, and not DFT (70 atoms): 12 s on one shared H100.", "rev-vdW-DF2 relaxation of a slab, 6 runs (64 to 70 atoms): 22 to 198 s each on 16 vCPUs (AMD EPYC, Intel Xeon).", "rev-vdW-DF2 single point on a slab, with a search for lower electronic states, 3 runs (64 to 70 atoms): 13 to 257 s each on 16 vCPUs (AMD EPYC).", "r²SCAN+rVV10 single point on a slab, with a search for lower electronic states, 2 runs (64 to 70 atoms): 57 to 69 s each on 16 vCPUs (AMD EPYC).", "optB88-vdW single point on a slab, with a search for lower electronic states, 2 runs (64 to 70 atoms): 25 to 28 s each on 16 vCPUs (AMD EPYC).", "RPBE single point on a slab, with a search for lower electronic states, 2 runs (64 to 70 atoms): 15 to 23 s each on 16 vCPUs (AMD EPYC).", "rev-vdW-DF2 force constants of an adsorbate by finite differences in the DFT code (70 atoms): 1,426 s on 16 vCPUs (Intel Xeon)."]}